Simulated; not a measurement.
{"formula": "GaP", "space_group": "P6_3mc", "property": "point defect", "of": {"defect": "interstitial Ga"}, "method": {"name": "r²SCAN supercell at one k-point, searched from several starting structures in PBEsol, corrected for its size, and set against HSE06's band edges", "program": "VASP 6.6.1, with our DFT code for the band edges and the permittivity, and pydefect 0.10.1 for the correction", "known_error": "This sort of defect wasn't checked systematically, but donors' levels deeper than 0.1 eV were 0.4 eV from measured ones on average, and anion vacancies' 0.6 eV; formation energies were 0.5 eV off for Schottky and Frenkel pairs, nearly all in halides, and a like calculation of neutral oxygen vacancies was 0.8 eV off."}, "notes": ["Charges from +3 to +1 were calculated, in a supercell of 48 atoms whose images lie 10.0 Å apart. There, at one mean-value k-point, away from Γ, VASP relaxed ten defect structures with PBEsol, and then, with r²SCAN, the best at each charge that the defect held. A relaxation stops, often at its first step in the second functional, once it is predicted to gain under 4 meV more in the first or 8 meV in the second, and that gain is counted. One that runs out of steps may have up to 50 meV left. The size correction (after Kumagai and Oba) uses a static permittivity of 10.9 to 11.6 by axis.", "Only the nearest neighbours are listed, so longer bonds may be left out.", "The remaining notes are on the crystal's structure and ground state.", "The gap in r²SCAN is typically 20 to 30% too narrow, by our tests."], "caution": "Some of these results are doubtful; see the notes after them.", "structure": {"cell": {"a": 3.844, "c": 6.334}, "sites": [["Ga", "2b", "1/3", "2/3", 0], ["P", "2b", "1/3", "2/3", 0.3739]], "relaxed_in": "r²SCAN", "starting_structure": "a calculated one from the Open Quantum Materials Database"}, "values": {"host_band_gap_eV": 2.17, "stable_charges": [1, 0], "further_charges_may_be_stable": true, "transition_levels": [{"charges": "+1/0", "above_valence_band_eV": 2.14, "below_conduction_band_eV": 0.02, "kind": "shallow donor"}], "formation_energy_with_fermi_level_at_valence_band_top_eV": {"+2": 2.0, "+1": 1.85, "0": 3.99}, "formation_energy_with_fermi_level_in_mid_gap_eV": 2.93, "growth_for_these_energies": {"favours_the_defect": "most", "chemical_potentials_from_elements_at_0_K_eV": {"Ga": 0.0}, "in_equilibrium_with": ["elemental Ga"]}, "opposite_growth": {"chemical_potentials_from_elements_at_0_K_eV": {"Ga": -1.03}, "in_equilibrium_with": ["elemental P"], "adds_to_formation_energy_eV": 1.03}}, "ground_state": {"method": "r²SCAN", "program": "our DFT code", "energy_above_hull_meV_per_atom": 10, "magnetic_order": "none"}, "notes_on_the_results": {"notes": ["Aligned by the mean electrostatic potential, HSE06's valence-band top lies 0.24 eV below r²SCAN's, and its conduction-band bottom 0.19 eV above r²SCAN's, whose gap is 1.73 eV with the supercell's settings. Unless it is said below, a deep level stays put while those edges move, so its depth changes by that edge's shift.", "The level (+1/0) is shallow: no supercell had that charge, and a hydrogen-like model with a calculated band mass of 0.2 free-electron masses binds it by roughly 0.022 eV.", "At a charge of +1, it has 6 P at 2.55 to 2.96 Å and 6 Ga at 2.65 to 3.09 Å.", "No run was made at a charge of 0, so a deeper state there isn't ruled out. No run was made at a negative charge, since the search stops where PBEsol shows no level of the defect's own for more electrons, so such a state isn't ruled out.", "These numbers aren't settled, and are only for information. With the Fermi level at the valence-band top, the formation energy came out at 2.46 eV at a charge of +3.", "The remaining notes are on the crystal's structure and ground state.", "The crystal lies 10 meV per atom above another structure of this formula, a measured one (COD 9008846) in space group F-43m."]}, "run_times": {"this_property": ["Our DFT code, r²SCAN single point (4 atoms, 144 k-points): 5 s on 4 vCPUs (Intel Xeon Platinum 8375C).", "Our DFT code, HSE06 single point with band energies (4 atoms, 144 k-points, bands at 2 k-points): 13 s on 16 vCPUs (AMD EPYC).", "Our DFT code, r²SCAN single point with band energies (4 atoms, 320 k-points, bands at 4 k-points): 5 s on 4 vCPUs (AMD EPYC).", "Our DFT code, r²SCAN DFPT Γ-point phonons, permittivity and Born charges with their ground state (4 atoms, 245 k-points, 600-point k-mesh for the density and further k-points of its own for the field's response): 34 s on 4 vCPUs (AMD EPYC).", "pydefect, finite-size charge corrections, 13 runs: 2 to 3 s each on 4 vCPUs (AMD EPYC), summing to 29 s.", "Its runs, timed or not, include those on the perfect crystal, and any on an element, but not those behind its hull of competing phases."]}}